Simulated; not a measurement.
{"formula": "GeSe", "space_group": "Pnma", "property": "a dopant's or impurity's charge states, levels and formation energy", "of": {"defect": "Ag on Ge's site"}, "series": ["Guests on Ge's site in GeSe (Pnma)", "Ag on Ge's site in different crystals"], "results": {"r²SCAN+rVV10": {"method": {"name": "r²SCAN+rVV10 supercell at one k-point, searched from several starting structures in PBEsol, corrected for its size, and set against HSE06's band edges, with the energies of the states that are stable or nearly so from a larger supercell of 96 atoms at four k-points", "program": "VASP 6.6.1 for the supercells and the alignment of the band edges, and our DFT code for the host's permittivities, gap in HSE06 and competing phases, with our own scripts for the search, the relaxations and the size correction", "known_error": "As it's run here, against 33 measured levels of 4d and 5d metals on a site (21 in Si or Ge), this method was 0.18 eV off on average, or 14% of the gap (35% at worst), and mostly too high, where guessing mid-gap is 26% off. Any that it didn't find in the gap (5) count as at its edge. That passed our mark. As it's run here, 23 levels of single acceptors were 0.20 eV from measured ones on average, or 48% of their mean depth, and mostly too deep. It gave no value for 1 more, which may be the harder ones. The tests of the method as it's run here weren't blind: the calculation, and our rules for which values count, were refined after results on those cases had been seen, though nothing was fitted to them. With earlier builds and no larger supercell, a blind test missed our pass mark on 15 acceptors, whose depths were 0.20 eV from measured ones on average (75% of the mean depth), and mostly too large. Formation energies were checked only for 8 interstitial 3d metals in Si, and were 0.43 eV (16%) from measured ones on average, and mostly too low.", "formation_energies": "They are VASP's, all raised by 0.01 eV, which is our DFT code's difference from it on single points at a charge of −1, each with its own elements. That is because VASP's PAW files here are lighter."}, "values": {"host_band_gap_in_HSE06_eV": 1.36, "stable_charges": [0, -1], "further_charges_may_be_stable": true, "transition_levels": [{"charges": "0/-1", "rests_on": "a hydrogen-like model with r²SCAN's band mass", "above_valence_band_eV": 0.04, "below_conduction_band_eV": 1.31, "kind": "shallow acceptor"}], "formation_energy_with_fermi_level_at_valence_band_top_eV": {"0": 0.98, "-1": 1.02, "-2": 2.51}, "formation_energy_with_fermi_level_in_mid_gap_eV": null, "growth_for_these_energies": {"chemical_potentials_from_elements_at_0_K_eV": {"Ag": 0.0, "Ge": 0.0}}}, "bader_charges": {"method": "Bader's partition of r²SCAN+rVV10's density in our DFT code, on VASP's structures and spins, in units of e. They are usually much smaller than formal charges.", "by_the_cell's_charge": {"−1": {"guest": 0.34, "atom_that_it_replaces": 0.69, "nearest_neighbours": [{"element": "Ge", "count": 2, "mean_charge": 0.66, "in_the_perfect_crystal": 0.69}, {"element": "Se", "count": 4, "mean_charge": -0.7, "in_the_perfect_crystal": -0.69}]}}}, "second_code": {"method": "Our DFT code repeated the stable states in r²SCAN+rVV10 as single points on VASP's structures and spins, with its own PAW files and its own energies of the elements. It then searched each for a lower electronic state, with the spin free and the atoms held. The structures, the band edges, any change in a larger supercell and any hydrogen-like estimate are taken from the first calculation, so those aren't checked.", "search_by_charge": {"−1": "It found no state more than 0.05 eV lower."}}}, "HSE06": {"method": {"name": "HSE06 supercell at one k-point, with the atoms relaxed from where r²SCAN+rVV10 left them after a search in PBEsol, and corrected for its size, with r²SCAN+rVV10's changes of energy in a larger supercell of 96 atoms at four k-points", "program": "Our DFT code, after the semilocal runs in VASP 6.6.1, with our own scripts for the search, the relaxations and the size correction", "known_error": "As it's run here, against 33 measured levels of 4d and 5d metals on a site (21 in Si or Ge), this method was 0.12 eV off on average, or 10% of the gap (32% at worst), and mostly too high, where guessing mid-gap is 26% off. Any that it didn't find in the gap (6) count as at its edge. That passed our mark. As it's run here, 22 levels of single acceptors were 0.12 eV from measured ones on average, or 29% of their mean depth. It gave no value for 2 more, which may be the harder ones. The tests of the method as it's run here weren't blind: the calculation, and our rules for which values count, were refined after results on those cases had been seen, though nothing was fitted to them."}, "values": {"host_band_gap_eV": 1.37, "stable_charges": [0, -1], "further_charges_may_be_stable": true, "transition_levels": [{"charges": "0/-1", "above_valence_band_eV": 0.13, "below_conduction_band_eV": 1.24, "doubt": "Its hole may be widely spread, which in so small a cell makes it too deep"}]}}, "DD-RSH-CAM": {"method": {"name": "DD-RSH-CAM supercell at one k-point, with the atoms relaxed from where r²SCAN+rVV10 left them after a search in PBEsol, and corrected for its size, with r²SCAN+rVV10's changes of energy in a larger supercell of 96 atoms at four k-points", "program": "Our DFT code, after the semilocal runs in VASP 6.6.1, with our own scripts for the search, the relaxations and the size correction", "known_error": "As it's run here, against 31 measured levels of 4d and 5d metals on a site (21 in Si or Ge), this method was 0.17 eV off on average, or 13% of the gap (32% at worst), and mostly too high, where guessing mid-gap is 25% off. Any that it didn't find in the gap (6) count as at its edge. That passed our mark. It gave no value for 2 more. As it's run here, 20 levels of single acceptors were 0.53 eV from measured ones on average, or 122% of their mean depth, and mostly too deep. We count that as a miss. It gave no value for 4 more, which may be the harder ones. The tests of the method as it's run here weren't blind: the calculation, and our rules for which values count, were refined after results on those cases had been seen, though nothing was fitted to them."}, "values": {"host_band_gap_eV": 1.31, "stable_charges": [0, -1], "further_charges_may_be_stable": true, "transition_levels": [{"charges": "0/-1", "above_valence_band_eV": 0.15, "below_conduction_band_eV": 1.15, "doubt": "Its hole may be widely spread, which in so small a cell makes it too deep"}]}}}, "explaining_quantities": {"about": "These are for the first supercell, and the charges that came out stable, except those whose energy is only an estimate. Each functional relaxes from the last one's structure, and stops once it's predicted to gain under 8 meV more (16 in r²SCAN, after its first step), so distances may be a few hundredths of an Å off its own minimum, or still the last one's. One k-point can split bonds that should be equal, by as much as 6% for a soft centre in a narrow gap, and so a splitting of that size doesn't show a real distortion. A guest's move off its site may be false too. Orbitals are Kohn–Sham ones at the supercell's one k-point, which misses the band edges, and count from that functional's own valence-band top with no correction for the cell's charge, so they aren't transition levels. The nearest atoms needn't all be bonded.", "host_band_edges_on_r²SCAN+rVV10's_structure_with_the_mean_potentials_aligned": {"r²SCAN+rVV10": {"valence_band_top_eV": 0.0, "conduction_band_bottom_eV": 1.02}, "HSE06": {"valence_band_top_eV": -0.15, "conduction_band_bottom_eV": 1.21}}, "host_static_permittivity_in_r²SCAN_principal_values": [16.9, 17.6, 22.3], "r²SCAN+rVV10": {"moments_and_shares": "within VASP's atomic spheres", "nearest_atoms_of_the_replaced_atom_Å": {"Se": [2.54, 2.55, 2.56]}, "by_charge": {"-1": {"nearest_atoms_Å": {"Se": [2.79, 2.87, 2.94], "Ge": [2.85, 2.92]}, "guest_off_its_site_Å": 0.72, "largest_move_of_a_host_atom_Å": 0.42, "the_cell's_moment_μB": 0, "highest_filled_orbital": {"eV": 0.03, "percent_on_the_guest": 5}, "lowest_empty_orbital": {"eV": 1.32, "percent_on_the_guest": 11}}}}, "HSE06": {"moments_and_shares": "Hirshfeld's and Voronoi's, in our DFT code", "nearest_atoms_of_the_replaced_atom_Å": {"Se": [2.53, 2.55, 2.56]}, "by_charge": {"0": {"nearest_atoms_Å": {"Se": [2.84, 2.96], "Ge": [2.94, 3.0]}, "guest_off_its_site_Å": 0.71, "largest_move_of_a_host_atom_Å": 0.41, "the_cell's_moment_μB": 1, "moment_on_the_guest_μB": 0.03, "highest_filled_orbital": {"eV": -0.04, "percent_on_the_guest": 2}, "lowest_empty_orbital": {"eV": 0.32, "percent_on_the_guest": 3}}, "-1": {"nearest_atoms_Å": {"Se": [2.86, 2.98], "Ge": [2.88, 2.97]}, "guest_off_its_site_Å": 0.71, "largest_move_of_a_host_atom_Å": 0.4, "the_cell's_moment_μB": 0, "highest_filled_orbital": {"eV": 0.02, "percent_on_the_guest": 2}, "lowest_empty_orbital": {"eV": 1.73, "percent_on_the_guest": 7}}}}, "DD-RSH-CAM": {"moments_and_shares": "Hirshfeld's and Voronoi's, in our DFT code", "nearest_atoms_of_the_replaced_atom_Å": {"Se": [2.54, 2.56, 2.56]}, "by_charge": {"0": {"nearest_atoms_Å": {"Se": [2.87, 2.99], "Ge": [2.96, 3.01]}, "guest_off_its_site_Å": 0.67, "largest_move_of_a_host_atom_Å": 0.35, "the_cell's_moment_μB": 1, "moment_on_the_guest_μB": 0.01, "highest_filled_orbital": {"eV": -0.02, "percent_on_the_guest": 1}, "lowest_empty_orbital": {"eV": 0.39, "percent_on_the_guest": 2}}, "-1": {"nearest_atoms_Å": {"Se": [2.78, 2.88, 3.02], "Ge": [2.92, 3.0]}, "guest_off_its_site_Å": 0.66, "largest_move_of_a_host_atom_Å": 0.34, "the_cell's_moment_μB": 0, "highest_filled_orbital": {"eV": 0.02, "percent_on_the_guest": 2}, "lowest_empty_orbital": {"eV": 1.7, "percent_on_the_guest": 5}}}}}, "structure": {"host": {"relaxed_in": "r²SCAN+rVV10", "relaxed_by": "our DFT code", "cell": {"a": 10.967, "b": 3.797, "c": 4.549}, "sites": [["Ge", "4c", 0.1245, 0.25, 0.1161], ["Se", "4c", 0.3517, 0.25, 0.9891]], "starting_structure": "a measured one from the Crystallography Open Database"}, "defect_in_r²SCAN+rVV10": {"supercell_vectors_Å": [[0.0, -3.797, -9.098], [0.0, -11.391, 0.0], [-10.967, 0.0, -4.549]], "the_16_nearest_atoms_from_the_guest_by_charge_Å": {"-1": [["Se", 0.99, -2.0, 1.64], ["Se", 0.98, 2.01, 1.68], ["Ge", -1.89, 1.74, -1.23], ["Se", 2.77, 0.01, -0.76], ["Ge", -1.8, -1.91, -1.29], ["Se", -2.33, -0.09, 1.79], ["Se", 1.04, 1.91, -3.08], ["Se", -2.36, -0.07, -2.97], ["Se", 1.04, -1.92, -3.15], ["Ge", 0.7, 3.78, -0.03], ["Ge", 0.68, -3.79, -0.04], ["Ge", 0.77, -0.02, 4.3], ["Ge", -2.02, 1.81, 3.46], ["Ge", -1.92, -2.01, 3.43], ["Ge", 3.46, -1.88, 2.04], ["Ge", 3.43, 1.93, 2.08]]}}}, "notes": {"on all the methods": ["Charges from +1 to −2 were calculated, in a supercell of 48 atoms whose images lie 9.9 Å apart. There, at one mean-value k-point, away from Γ, VASP relaxed 55 defect structures with PBEsol, and then, with r²SCAN+rVV10, the best at each charge that the defect held. A relaxation stops, often at its first step in the second functional, once it is predicted to gain under 4 meV more in the first or 8 meV in the second (16 after its first step), and that gain is counted. One that runs out of steps may have up to 50 meV left. The size correction (after Kumagai and Oba) uses a static permittivity of 17 to 22 by axis. Of the structures in PBEsol, 36 began from random distortions, at charges of 0, −1 and −2, and three of these came to no usable end. Where PBEsol left other forms near the best there, the lowest few were relaxed in r²SCAN+rVV10 too. That stage found no clearly lower state that is counted. Since the first supercell's size can decide between close structures, four more of them, at charges of 0 and −1, were relaxed in r²SCAN+rVV10 in a larger one too. No clearly lower state came of that.", "Only the nearest neighbours are listed, so longer bonds may be left out.", "Every value leaves out spin–orbit coupling, which in r²SCAN+rVV10 narrows the host's gap by 0.02 eV (2%).", "The host was relaxed with its symmetry kept. On a coarser k-mesh that both codes took, VASP's gap with the supercell's PAW files differs from our DFT code's in HSE06 by −0.004 eV (−0.3%), and in DD-RSH-CAM by +0.037 eV (+2.8%).", "DD-RSH-CAM's share of exact exchange comes from the electronic permittivity in r²SCAN, and wasn't made self-consistent. Fitted to the screening in the random-phase approximation on r²SCAN's bands, its inverse range is 1.23 Å⁻¹.", "The search can still miss a lower structure. In 91 settled defects of a random sample, twelve further random starting structures at each charge that they held lowered the least energy at some Fermi level by over 0.1 eV in 11, in r²SCAN's first supercell. The median of those falls was 0.4 eV (17% of the gap), and the largest 1.9 eV. Counting unstable charges too, 27 of 424 states fell by over 0.1 eV. This record's values include no such further random structures.", "To scale any error here, 0.1 eV is 7.4% of this crystal's gap in HSE06. The tests and other runs of ours that the methods' notes cite mostly used earlier builds of the programs."], "on r²SCAN+rVV10": ["Aligned by the mean electrostatic potential, HSE06's valence-band top lies 0.15 eV below r²SCAN+rVV10's, and its conduction-band bottom 0.19 eV above r²SCAN+rVV10's, whose gap is 1.02 eV with the supercell's settings. Unless it is said below, a deep level stays put while those edges move, so its depth changes by that edge's shift.", "With r²SCAN+rVV10, VASP also relaxed the states that are stable or nearly so in a larger supercell, of 96 atoms whose images lie 14.2 Å apart, and corrected them likewise. That changed their energies by +0.15 eV at 0, +0.05 eV at −1 and +0.14 eV at −2. In that cell they and the perfect crystal were last relaxed with four k-points in place of one, which by itself changed their energies by up to 0.02 eV, except that a state with a trapped or a widely spread carrier kept one, and takes that change from a state without it. The results include those changes, while the structures are the first cell's. Any other charge takes the change of the nearest one that was repeated. Counting from the valence-band top, the first cell alone gave (0/−1) at 0.12 eV.", "The level (0/−1) is shallow: no deeper state of its hole was found by a search that began in PBEsol, and a hydrogen-like model with a calculated band mass of 1.2 free-electron masses binds it by roughly 0.044 eV.", "Where Ag has a partly filled d or f shell, its levels are less sure, since r²SCAN misplaces such a shell. The search stops at a charge of −2, though the defect may have room for more electrons. So a level may be missing, and the formation energy too high where the Fermi level is high. Runs beyond it were made, but some didn't settle or moved atoms too far out for this cell.", "These numbers aren't settled, and are only for information. In mid-gap the formation energy came out at 0.34 eV.", "The formation energies count from the elements at 0 K, and not from a real growth, since a compound that limits that is held out so that predictions can be checked on it. So they don't tell how readily the defect forms, and may be below zero."], "on HSE06": ["Our DFT code then relaxed the perfect cell and three of the defect's structures in HSE06, on the same lattice but without dispersion forces. The perfect cell's atoms moved by up to 0.01 Å, which gained 0.01 eV, and the defect's structures were given the same moves beforehand. The valence-band top and the gap of 1.37 eV are HSE06's by our DFT code for the crystal's own cell, whose atoms were relaxed likewise, but on a k-mesh and with its symmetry kept. That widened the gap by 0.01 eV.", "A carrier is widely spread in the hybrid. In so small a cell such a hole's exchange with itself and the size correction tend to make its level too deep, and it may really be shallow.", "At each structure's end our DFT code searched for a lower electronic state, with the net spin free. The atoms were held in that search, so it can miss a state that is lower only once they have moved. For the states that count it found none more than 0.03 eV lower.", "With r²SCAN+rVV10, VASP also relaxed the states that are stable or nearly so in a larger supercell, of 96 atoms whose images lie 14.2 Å apart, and corrected them likewise. That changed their energies by +0.15 eV at 0, +0.05 eV at −1 and +0.14 eV at −2. In that cell they and the perfect crystal were last relaxed with four k-points in place of one, which by itself changed their energies by up to 0.02 eV, except that a state with a trapped or a widely spread carrier kept one, and takes that change from a state without it. HSE06 wasn't run in that cell, and its energies at those charges are given the same changes. Any other charge takes the change of the nearest one that was repeated.", "As the Fermi level rises through the gap, the defect's charge goes from 0 to −1. (0/−1) lies 0.13 eV above the valence-band top and 1.24 eV below the conduction-band bottom. No positive state was found to be stable in the gap.", "Counting from the valence-band top, the study from r²SCAN+rVV10's energies, in HSE06's gap of 1.36 eV on r²SCAN's structure, has (0/−1) shallow, about 0.044 eV from the valence-band top by a hydrogen-like model.", "The defect's own relaxation in HSE06 gained 0.02 eV at 0, 0.02 eV at −1 and 0.02 eV at −2. At a charge of 0 a carrier has a wide orbital, which in so small a cell gains up to 0.12 eV too much by exchange with itself, so it may be bound that much less.", "Where Ag has a partly filled d or f shell, its levels are less sure, since its starting structures and spins come from semilocal functionals, and a hybrid too can misplace such a shell. The search stops at a charge of −2, though the defect may have room for more electrons. So a level may be missing where the Fermi level is high. Runs beyond it were made, but some didn't settle or moved atoms too far out for this cell."], "on DD-RSH-CAM": ["Our DFT code then relaxed the perfect cell and three of the defect's structures in DD-RSH-CAM, on the same lattice but without dispersion forces. The perfect cell's atoms moved by up to 0.01 Å, which gained 0.01 eV, and the defect's structures were given the same moves beforehand. The valence-band top and the gap of 1.31 eV are DD-RSH-CAM's by our DFT code for the crystal's own cell, whose atoms were relaxed likewise, but on a k-mesh and with its symmetry kept. That hardly changed the gap. DD-RSH-CAM's share of exact exchange falls from 100% at short range to 8% at long range, which is the inverse of the crystal's electronic permittivity, and is half way between at 0.4 Å.", "A carrier is widely spread in the hybrid. In so small a cell such a hole's exchange with itself and the size correction tend to make its level too deep, and it may really be shallow.", "At each structure's end our DFT code searched for a lower electronic state, with the net spin free. The atoms were held in that search, so it can miss a state that is lower only once they have moved. For the states that count it found none more than 0.03 eV lower.", "With r²SCAN+rVV10, VASP also relaxed the states that are stable or nearly so in a larger supercell, of 96 atoms whose images lie 14.2 Å apart, and corrected them likewise. That changed their energies by +0.15 eV at 0, +0.05 eV at −1 and +0.14 eV at −2. In that cell they and the perfect crystal were last relaxed with four k-points in place of one, which by itself changed their energies by up to 0.02 eV, except that a state with a trapped or a widely spread carrier kept one, and takes that change from a state without it. DD-RSH-CAM wasn't run in that cell, and its energies at those charges are given the same changes. Any other charge takes the change of the nearest one that was repeated.", "As the Fermi level rises through the gap, the defect's charge goes from 0 to −1. (0/−1) lies 0.15 eV above the valence-band top and 1.15 eV below the conduction-band bottom. No positive state was found to be stable in the gap.", "Counting from the valence-band top, the study from r²SCAN+rVV10's energies, in HSE06's gap of 1.4 eV, has (0/−1) shallow, about 0.044 eV from the valence-band top by a hydrogen-like model.", "The defect's own relaxation in DD-RSH-CAM gained 0.03 eV at 0, 0.04 eV at −1 and 0.05 eV at −2. At a charge of 0 a carrier has a wide orbital, which in so small a cell gains up to 0.14 eV too much by exchange with itself, so it may be bound that much less.", "The following capture's numbers are only for information, and aren't settled, since a carrier has a wide orbital, which so small a cell confines. At a charge of 0 the defect can capture an electron from the conduction-band bottom, which frees 1.15 eV. The atoms then move, by 2.5 amu^½ Å in mass-weighted distance, and give 0.10 eV to phonons, so the emission peaks at 1.06 eV. Of that relaxation, 0.04 eV is the correction for the cell's size, mostly for the ions' polarisation beyond it. The motion and its forces are only those within the cell. They relax too little within the cell for the phonons' energy to be told from noise, but by a classical estimate the band is 0.17 eV wide at half its height at 300 K. As it came, that energy is 15 meV, for a Huang–Rhys factor of 6.2, which is only for information. The two states' parabolas cross 2.9 eV up, which is the classical barrier to capture without light. Any error in DD-RSH-CAM's gap passes into these energies.", "Where Ag has a partly filled d or f shell, its levels are less sure, since its starting structures and spins come from semilocal functionals, and a hybrid too can misplace such a shell. The search stops at a charge of −2, though the defect may have room for more electrons. So a level may be missing where the Fermi level is high. Runs beyond it were made, but some didn't settle or moved atoms too far out for this cell."]}, "run_times": ["HSE06 single point, with a search for lower states, in our DFT code (48 atoms): 153 s on 8 vCPUs (AMD EPYC).", "HSE06 relaxation, with a search for lower states, in our DFT code, 4 runs (48 atoms): 397 to 1,571 s each on 8 vCPUs (AMD EPYC, Intel Xeon).", "HSE06 band edges of the host in our DFT code, 2 runs (8 atoms): 10 to 13 s each on 16 vCPUs (AMD EPYC).", "HSE06 relaxation of the host's own cell in our DFT code (8 atoms): 38 s on 8 vCPUs (Intel Xeon).", "DD-RSH-CAM single point, with a search for lower states, in our DFT code, 2 runs (48 atoms): 116 to 207 s each on 8 vCPUs (AMD EPYC).", "DD-RSH-CAM relaxation, with a search for lower states, in our DFT code, 4 runs (48 atoms): 141 to 2,995 s each on 8 vCPUs (AMD EPYC, Intel Xeon).", "DD-RSH-CAM band edges of the host in our DFT code, 2 runs (8 atoms): 14 to 18 s each on 16 vCPUs (AMD EPYC).", "DD-RSH-CAM relaxation of the host's own cell in our DFT code (8 atoms): 96 s on 8 vCPUs (Intel Xeon).", "HSE06 single point of a reference in our DFT code, 2 runs (1 to 2 atoms): 9 to 20 s each on 8 vCPUs (AMD EPYC).", "r²SCAN+rVV10 single point, with a search for lower states, in our DFT code, 2 runs (48 atoms): 36 s each on 8 vCPUs (AMD EPYC).", "r²SCAN+rVV10 single point of a reference in our DFT code, 2 runs (1 to 2 atoms): 3 to 4 s each on 8 vCPUs (AMD EPYC)."]}